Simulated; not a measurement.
{"formula": "Tl2PaI4Br2", "space_group": "C2/m", "property": "relaxed structure and formation energy", "method": {"name": "r²SCAN+rVV10", "program": "dft", "known_error": "On compounds of Pa to Cm in our tests, with or without rVV10, it missed over 50 measured formation enthalpies by 0.07 to 0.08 eV per atom and 147 volumes by 2.2% on average. Its competing phases and elements may have used any of our builds. Put on one zero, their energies agreed within 0.13 meV per atom in nine of ten, but about one magnetic run in fifty ended in another state."}, "notes": ["The values with spin–orbit coupling rest on a further run, with no atom moved and the spins started along c. All the others leave it out. With Pa to Cm we haven't tested the coupling's effect on the formation energy against measurement, and it can differ much between functionals and between programs.", "The hull is built from a list of measured and predicted phases of these elements, in the same method. Most of those were relaxed by a learned potential and then loosely by DFT, which in a few left the potential's cell as it was.", "In our tests the cohesive energies of Th to Cm missed by up to 1 eV per atom.", "Without spin–orbit coupling, which lowers free atoms of Tl, Pb, Bi and Po, the cohesive energy is too high.", "Our list of phases has no other structure of this formula, so none was compared.", "Few compounds of Pa have been made, so a missing competing phase is likelier than usual.", "A partly filled 5f shell has several states in r²SCAN, and a calculation can end in one that is up to 0.1 eV per atom above the lowest, with another gap and another ranking of the magnetic orders.", "The moments on protactinium are the spins alone, without the orbital moment, which opposes the spin and is usually as large or larger. The real moments on protactinium, and their order, may be quite different, or they may vanish.", "Protactinium has no stable isotope, so this crystal is radioactive.", "With spin–orbit coupling a gap in r²SCAN+rVV10 is usually too narrow, so it needn't be nearer the real one than the gap without.", "r²SCAN+rVV10 can choose the wrong magnetic order, or give one to a crystal that really has none."], "caution": "Some of these results are doubtful; see the notes after them.", "structure": {"cell": {"a": 13.355, "b": 8.182, "c": 8.182, "beta": 126.67}, "sites": [["Tl", "4i", 0.2402, 0, 0.734], ["Pa", "2a", 0, 0, 0], ["I", "8j", 0.0507, 0.2578, 0.3074], ["Br", "4i", 0.2498, 0, 0.1575]], "relaxed_in": "r²SCAN+rVV10", "before_relaxation": {"source": "a calculated one from the Alexandria database", "space_group": "C2/m", "cell": {"a": 14.138, "b": 8.491, "c": 8.268, "beta": 124.07}, "sites": [["Tl", "4i", 0.2382, 0, 0.7013], ["Pa", "2a", 0, 0, 0], ["I", "8j", 0.0595, 0.2526, 0.3077], ["Br", "4i", 0.2245, 0, 0.1078]]}}, "values": {"formation_energy_eV_per_atom": -1.106, "energy_above_hull_meV_per_atom": 24, "cohesive_energy_eV_per_atom": 3.37, "band_gap_eV": 1.06, "gap_is_direct": false, "least_direct_gap_eV": 1.07, "density_g_per_cm3": 6.05, "volume_Å3_per_atom": 39.84, "magnetic_order": "ferromagnetic", "kind_of_order_is_decided_in_this_method": false, "net_moment_μB_per_formula_unit": 1.0, "formation_energy_with_spin_orbit_eV_per_atom": -1.059, "band_gap_with_spin_orbit_eV": 0.91, "dimensions_of_bonding": 3, "is_polar": false, "nearest_neighbours_Å": {"Pa–Br": 2.77, "Pa–I": 3.03, "Tl–Br": 3.39}, "neighbours": {"Tl": "1 Br at 3.39 Å and 4 I (2 at 3.53 and 2 at 3.60 Å) [2 more I at 4.25 Å]", "Pa": "2 Br at 2.77 Å and 4 I at 3.03 Å [PaBr₂I₄ octahedron]", "I": "1 Pa at 3.03 Å and 2 Tl at 3.53 and 3.60 Å", "Br": "1 Pa at 2.77 Å and 1 Tl at 3.39 Å"}, "lowest_mixture_of_other_formulas": [{"formula": "Tl2PaI6", "space_group": "P2_1/c", "share_of_atoms": 0.667, "formation_energy_eV_per_atom": -0.993, "structure_is_from": "Alexandria"}, {"formula": "Tl2PaBr6", "space_group": "P2_1/c", "share_of_atoms": 0.333, "formation_energy_eV_per_atom": -1.403, "structure_is_from": "Alexandria"}], "energy_above_that_mixture_meV_per_atom": 24}, "notes_on_the_results": {"notes": ["DFT reaches this structure both by itself and after a learned potential has taken the relaxation's first steps. No distortion of lower symmetry was looked for, except any that an order of spins or orbitals brings, so the crystal may be unstable against one.", "Another state ties with parallel spins, which are shown by convention.", "Through its 4 I and 1 Br, Tl shares edges with 2 Tl and 1 Pa, and corners with 3 Pa. Through its 4 I and 2 Br, Pa shares edges with 2 Tl, and corners with 6 Tl.", "The formation energy is relative to hcp Tl, tetragonal Pa, solid I₂ and solid Br₂.", "The magnetic order is undecided, since the lowest states are too close to rank with confidence. The spins lie 7.8 Å or more apart and hardly couple, so they would be paramagnetic at all but the lowest temperatures.", "The gap depends on the order: in r²SCAN+rVV10 and on the same k-points, another state, with opposed spins and no net moment, has a gap that is 0.08 eV wider.", "The band gap is indirect, from Γ to the zone-boundary point k = (0, 0, 0.5). Both edges of the gap belong to the majority spin. The least direct gap within one spin lies at the zone-boundary point k = (0, 0, 0.5). r²SCAN puts the filled 5f levels of protactinium too high and the empty ones too low, so the real gap may be much wider than r²SCAN's, as it was by 1.5 to 2 eV in our tests of three dioxides. Here k is in the reciprocal axes of the conventional cell."]}, "run_times": {"relaxation_and_ground_state": ["The learned potential PET-MAD, first guess at the structure, which DFT may not use (9 atoms): 13 s on 4 vCPUs (AMD EPYC).", "r²SCAN+rVV10 single point, 8 runs (9 atoms): from 7 s (3×3×3 k-mesh, spin-polarised, light settings) to 23 s (24 k-points, spin-polarised) on 4 vCPUs, summing to 2.4 min.", "r²SCAN+rVV10 single point, 9 runs (spin-polarised, light settings): from 9 s (9 atoms, 4×4×4 k-mesh) to 21 s (18 atoms, 32 k-points) on 16 vCPUs, summing to 2.1 min.", "r²SCAN+rVV10 relaxation, 6 runs (spin-polarised): from 6 s (9 atoms, 16 k-points, 2 steps) to 36 s (18 atoms, 64 k-points, 2 steps) on 16 vCPUs (Intel Xeon), summing to 2.2 min.", "r²SCAN+rVV10 single point with band energies, 3 runs (9 atoms, 128 k-points, spin-polarised): from 29 s (bands at 21 k-points) to 38 s (bands at 72 k-points) on 16 vCPUs (Intel Xeon), summing to 96 s.", "r²SCAN+rVV10 single point with band energies (9 atoms, 16 k-points, bands at 14 k-points, spin-polarised): 31 s on 4 vCPUs (Intel Xeon).", "r²SCAN+rVV10+SOC single point with band energies, 2 runs (9 atoms, 16 k-points): 31 s (bands at 14 k-points) and 32 s (with a search for the band edges over many further k-points) on 16 vCPUs (Intel Xeon).", "Together these used 2.1 vCPU-hours."]}}